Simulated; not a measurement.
{"formula": "LiRhSnO4", "space_group": "Imma", "property": "elastic stiffness", "method": {"name": "r²SCAN, from the stresses under strains of about 1% with the atoms relaxed, at 0 K", "program": "dft", "known_error": "In our tests of r²SCAN on semiconductors and insulators without moments, the bulk modulus was typically 6% from the measured one (167 crystals), and the shear modulus 4%, mostly too high (57)."}, "notes": ["The constants are the independent ones, in Voigt's notation, with x along a and y in the plane of a and b.", "The first three moduli are a polycrystal's, as Hill's means of Reuss's and Voigt's bounds, and they give the sound speeds and the Debye temperature. The hydrostatic bulk modulus is a single crystal's, in the limit of zero pressure. The minimum conductivity is Cahill's estimate of what vibrations alone would carry in the same solid fully disordered, at high temperature, and isn't the crystal's.", "An elastically stable crystal can still have unstable vibrations.", "The values leave out spin–orbit coupling.", "The remaining notes are on the crystal's structure and ground state.", "In our tests on compounds of Rh, Ir, Pd, Pt or Au with oxygen or a halogen, the gap in r²SCAN was typically 30 to 50% narrower than HSE06's, which may itself be too wide."], "structure": {"cell": {"a": 6.097, "b": 6.242, "c": 8.603}, "sites": [["Li", "4e", 0, 0.25, 0.6213], ["Rh", "4c", 0.25, 0.25, 0.25], ["Sn", "4a", 0, 0, 0], ["O", "8h", 0, 0.0284, 0.2387], ["O", "8i", 0.2289, 0.25, 0.0099]], "relaxed_in": "r²SCAN", "starting_structure": "a calculated one, made by putting other elements into a structure from the Materials Project or the Crystallography Open Database and relaxing it with the learned potential PET-OMat"}, "values": {"bulk_modulus_GPa": 117, "shear_modulus_GPa": 61.4, "young_modulus_GPa": 157, "poisson_ratio": 0.28, "elastically_stable": true, "elastic_constants_GPa": {"C11": 193, "C12": 59.6, "C13": 85.8, "C22": 227, "C23": 82.3, "C33": 183, "C44": 71.4, "C55": 66.0, "C66": 50.0}, "density_g_per_cm3": 5.93, "hydrostatic_bulk_modulus_GPa": 117, "bulk_modulus_bounds_GPa": [117, 118], "shear_modulus_bounds_GPa": [60.3, 62.4], "universal_anisotropy_index": 0.18, "bulk_over_shear_modulus": 1.91, "young_moduli_along_x_y_z_GPa": [150, 187, 130], "linear_compressibilities_along_x_y_z_per_TPa": [3.13, 2.55, 2.85], "longitudinal_sound_speed_km_per_s": 5.79, "transverse_sound_speed_km_per_s": 3.22, "mean_sound_speed_km_per_s": 3.58, "debye_temperature_K": 470, "minimum_lattice_thermal_conductivity_W_per_m_K": 1.3}, "ground_state": {"method": "r²SCAN", "program": "dft", "energy_above_hull_meV_per_atom": 0, "magnetic_order": "none"}, "run_times": {"this_property": ["r²SCAN relaxation in a fixed cell for the elastic constants, 7 runs (14 atoms, 5×5×5 k-mesh): from 6 s to 18 s (both of those: 4 steps) on 16 vCPUs, summing to 80 s."]}}